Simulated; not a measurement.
{"formula": "NaTb(SO4)2·H2O", "space_group": "P3_121", "property": "point defect", "of": {"defect": "O vacancy", "site": ["O", "6c", 0.1725, 0.414, 0.4682]}, "method": {"name": "r²SCAN supercell at one k-point, searched from several starting structures in PBEsol, corrected for its size, and set against HSE06's band edges", "program": "VASP 6.6.1, with our DFT code for the band edges and the permittivity, and pydefect 0.10.1 for the correction", "known_error": "Seven anion vacancies' levels were 0.6 eV from measured ones on average; formation energies were 0.5 eV off for Schottky and Frenkel pairs, nearly all in halides, and a like calculation of neutral oxygen vacancies was 0.8 eV off."}, "notes": ["Only the nearest neighbours are listed, so longer bonds may be left out.", "The remaining notes are on the crystal's structure and ground state.", "Tb is calculated as trivalent, with its 4f electrons held in the core, so their moment and levels are left out. Its PAW file is pslibrary's, regenerated with an added f projector that was set by agreement with VASP.", "Tb's filled 4f level can really lie above the anions' bands, and narrow the gap greatly.", "The gap in r²SCAN is usually too narrow, unless a real 4f level lies inside it."], "caution": "Some of these results are doubtful; see the notes after them.", "values": {"stable_charges": null, "transition_levels": null, "formation_energy_with_fermi_level_at_valence_band_top_eV": null, "formation_energy_with_fermi_level_in_mid_gap_eV": null}, "structure": {"cell": {"a": 6.848, "c": 12.687}, "sites": [["Na", "3a", 0.4733, 0, "1/3"], ["Tb", "3b", 0.4369, 0, "5/6"], ["H", "6c", 0.0425, 0.9506, 0.5432], ["S", "6c", 0.014, 0.4567, 0.4074], ["O", "3b", 0.0878, 0, "5/6"], ["O", "6c", 0.126, 0.3846, 0.9947], ["O", "6c", 0.1274, 0.6209, 0.8503], ["O", "6c", 0.1332, 0.6485, 0.3339], ["O", "6c", 0.1725, 0.414, 0.4682]], "relaxed_in": "r²SCAN", "starting_structure": "a calculated one from the Materials Project"}, "ground_state": {"method": "r²SCAN", "program": "our DFT code", "energy_above_hull_meV_per_atom": 0, "magnetic_order_without_4f_moments": "none"}, "notes_on_the_results": {"notes": ["By its imaginary polar vibration the perfect crystal would distort at 0 K, and these numbers are for the undistorted form.", "Charges from +2 to −4 were calculated, in a supercell of 135 atoms whose images lie 11.9 Å apart. There, at one mean-value k-point, away from Γ, VASP relaxed 16 defect structures with PBEsol, and then, with r²SCAN, the best at each charge that the defect held. A relaxation stops, often at its first step in the second functional, once it is predicted to gain under 4 meV more in the first or 8 meV in the second, and that gain is counted. One that runs out of steps may have up to 50 meV left. The size correction (after Kumagai and Oba) uses a static permittivity taken as 7 to 55 by axis. In our DFT code's perturbation theory with r²SCAN a polar vibration is imaginary, at 143i cm⁻¹, so the crystal has no static permittivity of its own, and that vibration is taken as real and very soft. Of two sites it is on the one that is lowest at a charge of +2, by 3.00 eV in PBEsol. Its other charges were started only there, and on another site its levels may differ. Of the five sites that O has, only three were calculated.", "The band edges are HSE06's, by our DFT code, 7.9 eV apart. Aligned by the mean electrostatic potential, HSE06's valence-band top lies 0.84 eV below r²SCAN's, and its conduction-band bottom 0.36 eV above r²SCAN's, whose gap is 6.67 eV with the supercell's settings. The 4f electrons of Tb are held in the core, so any band edge, level or trapping that they would bring is left out. Unless it is said below, a deep level stays put while those edges move, so its depth changes by that edge's shift.", "The defect's levels aren't settled, since at a charge of −3 and −4 the whole cell rearranged. Started from the same rearrangement, the perfect supercell falls by 0.21 eV in PBEsol, so at the search's rough settings the crystal itself isn't stable.", "The study goes on without counting those runs of the defect, so none of the numbers below is settled. That leaves no calculated state at a charge of −3 and −4, though one there may be stable. It may lie far lower, so any formation energy below may be far too high, and any charge beyond those that were calculated is a guess. Started from the distortion around one of the defect's states, the perfect supercell falls by 0.20 eV in PBEsol, and each state's energy may hold a gain of that kind. As the Fermi level rises through the gap, the defect's charge goes from +2 to 0, then −2. (+2/0) lies 2.15 eV above the valence-band top and 5.72 eV below the conduction-band bottom. It takes more than one electron at once, but there the charge +1 lies 0.02 eV higher, so near that a negative U isn't shown. (0/−2) lies 5.74 eV above the valence-band top and 2.13 eV below the conduction-band bottom. It takes more than one electron at once (negative U), and there the charge −1 lies 1.39 eV higher.", "At a charge of +2, one O atom nearby moves 1.0 Å towards the site, and then has 2 S at 1.69 Å, while one other O atom moves 0.8 Å towards the site. At a charge of 0, its nearest S (at first 1.48 Å away) moves about 0.15 Å inwards. At a charge of −2, one Tb atom nearby moves 1.5 Å towards the site, and then has 5 O at 2.09 to 2.54 Å.", "Formation energy, not settled: 1.10 eV with the Fermi level in mid-gap (−3.19 eV at the valence-band top and −3.15 eV at the conduction-band bottom), under the conditions of growth that favour the defect most, with a chemical potential, counted from the element at 0 K, of −1.84 eV for O, in equilibrium with H₂ gas at 1000 K and 1 bar and solid NaTb(SO₄)₂ (structure by analogy). Under the conditions that favour it least, it costs 0.74 eV more. Where the energy is below zero, the defect would form until it had moved the Fermi level. The competing phases have Tb only as trivalent, so a real phase with another valence could raise the defect's least cost.", "At a charge of +2 the defect can capture an electron from the conduction-band bottom, which frees 5.70 eV. Its luminescence isn't settled, since its levels aren't, so these numbers are only for information. The atoms then rearrange, by 12.6 amu^½ Å in mass-weighted distance, and give 4.95 eV to phonons, so the emission peaks at 0.76 eV. Of that relaxation, 0.47 eV is the correction for the cell's size, mostly for the ions' polarisation beyond it. The motion and its forces are only those within the cell. An atom moves by 1.5 Å or more, so that distance is too long if a like site lies nearer. By the forces that set off that motion, the phonons' mean energy is 29 meV, and so the Huang–Rhys factor is 173. That makes the band 0.89 eV wide at half its height in the cold, and 1.25 eV at 300 K. The two states' parabolas cross 0.03 eV up, which is the classical barrier to capture without light. Any error in HSE06's gap passes into these energies. This capture is at the level (+2/+1), 2.16 eV above the valence-band top and 5.70 eV below the conduction-band bottom. That isn't among the levels above, since the state at a charge of +1 misses being stable by 0.02 eV where it comes nearest. In that state, with one unpaired electron and 94% of the atoms' spin on one S and three O, one O atom nearby moves 2.2 Å, into the empty site (so that the vacancy is then on that atom's site), and then has 1 S at 1.46 Å.", "At a charge of −3 and −4 at least one starting structure didn't settle, or rearranged the whole cell, and is left out. It didn't settle on every site, so a lower one may have been missed.", "These further numbers aren't settled. States at a charge of −3 and −4 aren't counted, since the whole cell rearranged. If they are counted, then by r²SCAN's own states, at +2, +1, 0, −1, −2, −3 and −4, (0/−4) lies 2.31 eV below the conduction-band bottom, and the uncounted state at a charge of −3 misses being stable by 0.74 eV. A rearranged cell's energy may include the 0.21 eV that the perfect supercell gains too."]}, "run_times": {"this_property": ["Our DFT code, r²SCAN single point (45 atoms, 36 k-points): 31 s on 4 vCPUs (Intel Xeon Platinum 8488C).", "Our DFT code, HSE06 single point with band energies (45 atoms, 18 k-points, bands at 1 k-point): 2.6 min on 16 vCPUs (AMD EPYC).", "Our DFT code, r²SCAN single point with band energies (45 atoms, 75 k-points, bands at 4 k-points): 14 s on 16 vCPUs (AMD EPYC).", "Our DFT code, r²SCAN DFPT Γ-point phonons, permittivity and Born charges with their ground state (45 atoms, 36 k-points): 28 min on 16 vCPUs (AMD EPYC).", "pydefect, finite-size charge corrections, 23 runs: 2 to 5 s each on 4 vCPUs, summing to 64 s.", "Its runs, timed or not, include those on the perfect crystal, and any on an element, but not those behind its hull of competing phases."]}}